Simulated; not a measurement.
{"formula": "C6H18SSi2", "space_group": "C2/c", "property": "Bader charges", "method": {"name": "r²SCAN+rVV10, with Bader's analysis of the density", "program": "our DFT code", "known_error": "In our tests on over 100 crystals, our DFT code's and VASP's mean charges of an element differed by 0.01 e in the median, and by about 0.3 e at most, in perchlorates, where our DFT code's match a calculation with all the electrons."}, "notes": ["A Bader charge is not an oxidation state: in a salt it's usually smaller, and in an alloy it also counts how the atoms share the space.", "Our own script averages the atoms' charges, and gives any maximum of the density on a bond between two like atoms of a non-metal or metalloid to those atoms.", "The remaining notes are on the crystal's structure and ground state.", "In a crystal of molecules, the gap in r²SCAN+rVV10 was typically 35 to 45% narrower than by G₀W₀ in our tests."], "structure": {"cell": {"a": 17.866, "b": 5.615, "c": 11.355, "beta": 111.07}, "sites": [["Si", "8f", 0.1005, 0.0895, 0.2614], ["C", "8f", 0.0789, 0.273, 0.116], ["C", "8f", 0.132, 0.2823, 0.4049], ["C", "8f", 0.1815, 0.1316, 0.7753], ["H", "8f", 0.0418, 0.4275, 0.1162], ["H", "8f", 0.0485, 0.1715, 0.0299], ["H", "8f", 0.0903, 0.4287, 0.3967], ["H", "8f", 0.1352, 0.339, 0.1105], ["H", "8f", 0.1373, 0.1785, 0.4888], ["H", "8f", 0.1605, 0.2701, 0.7035], ["H", "8f", 0.1909, 0.3597, 0.4189], ["H", "8f", 0.2021, 0.2179, 0.8678], ["H", "8f", 0.2327, 0.042, 0.7635], ["S", "4e", 0, 0.8655, 0.25]], "relaxed_in": "r²SCAN+rVV10", "starting_structure": "a measured one from the Crystallography Open Database"}, "values": {"mean_charges_e": {"Si": 2.88, "C": -0.8, "H": 0.03, "S": -1.45}, "mean_basin_volumes_Å3": {"Si": 4.8, "C": 14.5, "H": 7.3, "S": 33.8}}, "ground_state": {"method": "r²SCAN+rVV10", "program": "our DFT code", "energy_above_hull_meV_per_atom": 22, "magnetic_order": "none"}, "notes_on_the_results": {"notes": ["The remaining notes are on the crystal's structure and ground state.", "Its volume ends 6% smaller than in the measured structure from which it began. The calculation leaves out thermal and zero-point expansion."]}, "run_times": {"this_property": ["Our DFT code, r²SCAN+rVV10 single point with Bader charges (54 atoms, 100 k-points): 24 s on 16 vCPUs (Intel Xeon)."]}}